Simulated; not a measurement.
{"formula": "BaNd2NiO5", "space_group": "Immm", "property": "shifts of the vibrations at Γ with pressure", "method": {"name": "harmonic modes at Γ, from force constants by displacements in r²SCAN+U, in cells with 2% less and more volume, with the shape and atoms relaxed, in the same magnetic order", "program": "Our DFT code, with our own scripts for the modes and their slopes", "known_error": "We haven't tested a magnet's slopes against measurement, but in 14 insulators without moments, half of 62 measured slopes, all under 10 cm⁻¹ per GPa, were met within 0.4."}, "notes": ["A Grüneisen parameter is −d ln ν/d ln V, and a slope is that times the frequency over the bulk modulus, both at zero pressure and 0 K.", "Under 50 cm⁻¹ neither a Grüneisen parameter nor a slope counts as a value, since a small error in the forces can change them much.", "In our tests, two codes' Grüneisen parameters differed by up to 0.15 for lines above 170 cm⁻¹, and mostly by up to 0.4 for those from 90 to 150, and none under 90 was compared. For a line near 90 cm⁻¹ that pressure softens fast, they were −5.9 and −4.4.", "Polar modes are taken at their transverse frequencies.", "The magnetic order lowers the symmetry, and so splits some lines. Their means are given.", "Our tests of these vibrations against measurement had no crystal with a partly filled 4f shell in the core.", "The remaining notes are on the crystal's structure and ground state.", "Nd is calculated as trivalent, with its 4f electrons held in the core, so their moment and levels are left out. Its PAW file is pslibrary's, regenerated with an added f projector that was set by agreement with VASP.", "In our tests on oxides of divalent Mn or Ni, the gap in r²SCAN with a U was mostly too narrow, by up to 1.8 eV.", "r²SCAN+U can choose the wrong magnetic order, or give one to a crystal that really has none."], "caution": "Some of these results are doubtful; see the notes after them.", "structure": {"cell": {"a": 3.838, "b": 5.943, "c": 11.74}, "sites": [["Ba", "2a", 0, 0, 0], ["Nd", "4j", 0.5, 0, 0.2975], ["Ni", "2c", 0.5, 0.5, 0], ["O", "2d", 0.5, 0, 0.5], ["O", "8l", 0, 0.2415, 0.3558]], "relaxed_in": "r²SCAN+U (U = 2.4 eV on Ni)", "starting_structure": "a measured one from the Crystallography Open Database"}, "values": {"highest_mode_slope_cm-1_per_GPa": 9.1, "highest_mode_gruneisen_parameter": 1.71, "least_gruneisen_parameter_of_modes_from_50_cm-1": 1.0, "modes": [{"frequency_cm-1": 126, "symmetry": "B2g", "allowed_in": "Raman", "gruneisen_parameter": 1.0, "slope_cm-1_per_GPa": 1.0, "kinetic_energy_and_motion": "Nd 99%"}, {"frequency_cm-1": 179, "symmetry": "Ag", "allowed_in": "Raman", "gruneisen_parameter": 1.53, "slope_cm-1_per_GPa": 2.1, "kinetic_energy_and_motion": "Nd 99%"}, {"frequency_cm-1": 210, "symmetry": "B3g", "allowed_in": "Raman", "gruneisen_parameter": 1.13, "slope_cm-1_per_GPa": 1.8, "kinetic_energy_and_motion": "Nd 97%"}, {"frequency_cm-1": 268, "symmetry": "B2u", "allowed_in": "infrared", "gruneisen_parameter": 1.0, "slope_cm-1_per_GPa": 2.0, "kinetic_energy_and_motion": "O 68%, Ni 16%"}, {"frequency_cm-1": 291, "symmetry": "B2g", "allowed_in": "Raman", "gruneisen_parameter": 1.47, "slope_cm-1_per_GPa": 3.3, "kinetic_energy_and_motion": "O 99%"}, {"frequency_cm-1": 323, "symmetry": "B1g", "allowed_in": "Raman", "gruneisen_parameter": 1.36, "slope_cm-1_per_GPa": 3.3, "kinetic_energy_and_motion": "O 100%"}, {"frequency_cm-1": 385, "symmetry": "B3g", "allowed_in": "Raman", "gruneisen_parameter": 2.06, "slope_cm-1_per_GPa": 6.1, "kinetic_energy_and_motion": "O 99%; stretches Ni–O"}, {"frequency_cm-1": 416, "symmetry": "Ag", "allowed_in": "Raman", "gruneisen_parameter": 1.04, "slope_cm-1_per_GPa": 3.3, "kinetic_energy_and_motion": "O 99%"}, {"frequency_cm-1": 487, "symmetry": "Ag", "allowed_in": "Raman", "gruneisen_parameter": 1.48, "slope_cm-1_per_GPa": 5.5, "kinetic_energy_and_motion": "O 100%; stretches Ni–O"}, {"frequency_cm-1": 696, "symmetry": "B3u", "allowed_in": "infrared", "gruneisen_parameter": 1.71, "slope_cm-1_per_GPa": 9.1, "kinetic_energy_and_motion": "O 82%, Ni 18%; stretches Ni–O"}], "other_modes_as_cm-1_and_gruneisen_parameter": [[78, 5.4], [104, 2.6], [107, 6.1], [157, 1.4], [176, 2.62], [180, 1.26], [195, 3.05], [258, 1.93], [303, 1.74], [309, 1.37], [355, 2.26], [412, 1.59], [554, 1.25]], "bulk_modulus_GPa": 131, "percent_change_of_axes_for_1_percent_of_volume": {"a": 0.3, "b": 0.38, "c": 0.32}}, "ground_state": {"method": "r²SCAN+U", "program": "our DFT code", "energy_above_hull_meV_per_atom": 0, "magnetic_order_without_4f_moments": "antiferromagnetic"}, "notes_on_the_results": {"notes": ["The line at 25 cm⁻¹ would turn imaginary within the range of volume, so its slope holds only close to the relaxed crystal.", "A separate calculation of its harmonic spectrum, by frozen waves, found no imaginary mode at its own wavevectors."]}, "run_times": {"this_property": ["Our DFT code, r²SCAN+U relaxation in a fixed cell, 7 runs (18 atoms, 160 k-points, spin-polarised): from 87 s (3 steps) to 2.4 min (5 steps) on 16 vCPUs, summing to 14 min.", "Our DFT code, r²SCAN+U finite-difference Γ-point phonons with their ground state, 3 runs (18 atoms, 63 k-points, spin-polarised): 19 to 24 min each on 16 vCPUs, summing to 62 min.", "Together these used 20 vCPU-hours."]}}